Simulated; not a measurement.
{"formula": "Tl2HgGe2Cl6", "space_group": "P-1", "property": "relaxed structure and formation energy", "method": {"name": "r²SCAN+rVV10", "program": "our DFT code"}, "notes": ["The values with spin–orbit coupling rest on a further run, with no atom moved. All the others leave it out. In our tests on six compounds, our DFT code and VASP differed by 0.01 eV per atom on average in the coupling's effect on the formation energy.", "The hull is built from a list of measured and predicted phases of these elements, in the same method. Most of those were relaxed by a learned potential and then loosely by DFT, which in a few left the potential's cell as it was.", "Without spin–orbit coupling, which lowers free atoms of Tl, Pb, Bi and Po, the cohesive energy is too high.", "A label such as Cl1 counts that element's sites, in the structure's order.", "Our list of phases has no other structure of this formula, so none was compared.", "Without spin–orbit coupling, the gap in r²SCAN+rVV10 of a halide of Tl or Pb is typically about 10% too narrow.", "With spin–orbit coupling a gap in r²SCAN+rVV10 is usually too narrow, so it needn't be nearer the real one than the gap without."], "caution": "Some of these results are doubtful; see the notes after them.", "values": {"formation_energy_eV_per_atom": -0.93, "energy_above_hull_meV_per_atom": 70, "cohesive_energy_eV_per_atom": 2.88, "band_gap_eV": 2.22, "gap_is_direct": false, "least_direct_gap_eV": 2.47, "density_g_per_cm3": 5.04, "volume_Å3_per_atom": 28.99, "magnetic_order": "none", "formation_energy_with_spin_orbit_eV_per_atom": -0.891, "band_gap_with_spin_orbit_eV": 2.12, "least_direct_gap_with_spin_orbit_eV": 2.37, "dimensions_of_bonding": 3, "is_polar": false, "nearest_neighbours_Å": {"Ge–Cl": 2.34, "Tl–Cl": 3.01, "Hg–Ge": 3.07}, "neighbours": {"Tl": "5 Cl at 3.01 to 3.35 Å and 1 Hg at 3.34 Å [1 more Cl at 3.68 Å]", "Hg": "2 Ge at 3.07 Å and 2 Tl at 3.34 Å", "Ge": "3 Cl (1 at 2.34, 1 at 2.35 and 1 at 2.38 Å) and 1 Hg at 3.07 Å [GeCl₃, with angles of 93, 94 and 95°]", "Cl1": "1 Ge at 2.38 Å and 2 Tl at 3.01 and 3.35 Å", "Cl2": "1 Ge at 2.35 Å and 2 Tl at 3.09 and 3.14 Å", "Cl3": "1 Ge at 2.34 Å and 1 Tl at 3.35 Å (Ge–Cl–Tl 93°)"}, "shortest_distances_of_other_pairs_Å": {"Tl–Tl": 3.95}, "lowest_mixture_of_other_formulas": [{"formula": "TlGeCl3", "space_group": "P2_1/m", "share_of_atoms": 0.909, "formation_energy_eV_per_atom": -1.101, "structure_is_from": "Alexandria"}, {"formula": "Hg", "share_of_atoms": 0.091}], "energy_above_that_mixture_meV_per_atom": 70}, "structure": {"cell": {"a": 6.25, "b": 7.346, "c": 7.303, "alpha": 75.96, "beta": 79.38, "gamma": 83.63}, "sites": [["Tl", "2i", 0.0754, 0.7524, 0.6625], ["Hg", "1a", 0, 0, 0], ["Ge", "2i", 0.389, 0.7273, 0.1077], ["Cl", "2i", 0.2413, 0.3979, 0.9164], ["Cl", "2i", 0.2747, 0.4932, 0.3801], ["Cl", "2i", 0.4322, 0.9459, 0.2822]], "relaxed_in": "r²SCAN+rVV10", "before_relaxation": {"source": "a calculated one from the Alexandria database", "space_group": "P-1", "cell": {"a": 7.287, "b": 7.701, "c": 8.346, "alpha": 77.76, "beta": 66.94, "gamma": 75.28}, "sites": [["Tl", "2i", 0.0507, 0.7052, 0.6884], ["Hg", "1a", 0, 0, 0], ["Ge", "2i", 0.3906, 0.7331, 0.1192], ["Cl", "2i", 0.2658, 0.3763, 0.9044], ["Cl", "2i", 0.2661, 0.4989, 0.3414], ["Cl", "2i", 0.3202, 0.9445, 0.3121]]}}, "notes_on_the_results": {"notes": ["DFT reaches this structure both by itself and after a learned potential has taken the relaxation's first steps. No distortion of lower symmetry was looked for, except any that an order of spins or orbitals brings, so the crystal may be unstable against one.", "The crystal's relaxation moved far from the starting structure.", "Through its 5 Cl, Tl shares edges with 2 Tl and 1 Ge, and corners with 3 Ge. Through its 3 Cl, Ge shares an edge with 1 Tl, and corners with 3 Tl. That count leaves out Hg.", "The formation energy is relative to hcp Tl, solid Hg, diamond Ge and Cl₂ molecules.", "No moments survive from a start with parallel spins.", "The band gap is indirect, from a point near k = (0.25, −0.02, 0.47) to the zone-boundary point k = (0.5, 0.5, 0.5). The least direct gap lies at a point near k = (0.34, 0.14, 0.28). Here k is in the reciprocal axes of the conventional cell."], "on_the_method": {"known_error": "On compounds with a large volume per atom in our tests, it missed measured formation enthalpies by 0.06 eV per atom and volumes by 1.7% on average. Its competing phases and elements may have used any of our builds. Put on one zero, their energies agreed within 0.13 meV per atom in nine of ten, but about one magnetic run in fifty ended in another state."}}, "run_times": {"relaxation_and_ground_state": ["The learned potential PET-MAD, first guess at the structure, which DFT may not use (11 atoms): 13 s on 4 vCPUs (AMD EPYC).", "Our DFT code, r²SCAN+rVV10 single point, 2 runs (11 atoms, 36 k-points, spin-polarised): 10 to 15 s each on 16 vCPUs (Intel Xeon).", "Our DFT code, r²SCAN+rVV10 single point (11 atoms, 24 k-points): 16 s on 4 vCPUs (Intel Xeon).", "Our DFT code, r²SCAN+rVV10 relaxation, 5 runs (11 atoms): from 5 s (36 k-points, 2 steps) to 29 s (36 k-points, 12 steps) on 16 vCPUs, summing to 57 s.", "Our DFT code, r²SCAN+rVV10 single point with band energies, 2 runs (11 atoms, 36 k-points): 7 s (bands at 126 k-points) and 8 s (bands at 52 k-points) on 16 vCPUs (Intel Xeon).", "Our DFT code, r²SCAN+rVV10 single point with band energies, 2 runs (11 atoms, 36 k-points, bands at 15 k-points): 18 to 22 s each on 4 vCPUs (Intel Xeon).", "Our DFT code, r²SCAN+rVV10+SOC single point with band energies, 2 runs (11 atoms, 24 k-points): 10 s (bands at 15 k-points) and 18 s (with a search for the band edges over many further k-points) on 16 vCPUs (Intel Xeon).", "Together these used 38 vCPU-minutes."]}}